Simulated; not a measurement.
{"formula": "Pt4SeS3", "space_group": "P-4m2", "property": "electronic permittivity and Born charges", "method": {"name": "HSE06 perturbation theory, with the ions held, on the structure from r²SCAN", "program": "dft", "known_error": "In our tests of HSE06 on 19 crystals without moments, the electronic permittivity was typically 2% from the measured one, and at worst 35% too low."}, "notes": ["The indices and the reflectance, at normal incidence, hold well below the gap and above the vibrations, and the polarisability is by Clausius and Mossotti's relation. A single permittivity is a mean over directions, and the single index and the reflectance follow from the mean electronic permittivity. The principal indices are listed lowest first, and the birefringence is their spread.", "Tensors have x along a and y in the plane of a and b, and a Born tensor is that of the atom at its site's listed position, with a row for each direction of the field. An element's sites are numbered in the structure's order.", "The structure's stability wasn't tested in HSE06.", "The values leave out spin–orbit coupling."], "caution": "Some of these results are doubtful; see the notes after them.", "structure": {"cell": {"a": 3.536, "c": 12.395}, "sites": [["Pt", "2g", 0, 0.5, 0.1331], ["Pt", "2g", 0, 0.5, 0.6221], ["Se", "1a", 0, 0, 0], ["S", "1d", 0, 0, 0.5], ["S", "2e", 0, 0, 0.2556]], "relaxed_in": "r²SCAN", "starting_structure": "a calculated one from the Materials Project"}, "values": {"electronic_permittivity": 10.7, "refractive_index": 3.27, "principal_refractive_indices": [3.068, 3.068, 3.643], "birefringence": 0.575, "reflectance_below_the_gap": 0.283, "electronic_polarisability_Å3_per_formula_unit": 28.3, "electronic_permittivity_tensor": [[9.41, 0, 0], [0, 9.41, 0], [0, 0, 13.3]], "born_charges_e": [{"site": "Pt1", "mean": -0.38, "tensor": [[-1.67, 0, 0], [0, 0.67, 0], [0, 0, -0.15]]}, {"site": "Pt2", "mean": -0.36, "tensor": [[-1.66, 0, 0], [0, 1.01, 0], [0, 0, -0.44]]}, {"site": "Se", "mean": 0.56, "tensor": [[0.77, 0, 0], [0, 0.77, 0], [0, 0, 0.14]]}, {"site": "S1", "mean": 0.35, "tensor": [[0.31, 0, 0], [0, 0.31, 0], [0, 0, 0.44]]}, {"site": "S2", "mean": 0.29, "tensor": [[0.26, 0, 0], [0, 0.31, 0], [0, 0, 0.3]]}]}, "ground_state": {"method": "r²SCAN", "program": "dft", "energy_above_hull_meV_per_atom": 14, "magnetic_order": "none"}, "notes_on_the_results": {"notes": ["Those differ slightly, which adds to the error of any difference between the runs, and can by itself fail a check.", "The field's first k-mesh was too coarse, so HSE06's response is from a finer one.", "Where the gap without exact exchange is narrow or closed, as it is here, HSE06's electronic permittivity can be far off.", "The remaining notes are on the crystal's structure and ground state.", "At its size, the gap in r²SCAN is typically 20 to 40% too narrow, by our tests, and can be under half the real one."]}, "run_times": {"this_property": ["HSE06 single point (8 atoms, 50 k-points): 7 s on 16 vCPUs (AMD EPYC).", "HSE06 DFPT permittivity and Born charges with their ground state (8 atoms, 50 k-points): 6.6 min on 16 vCPUs (Intel Xeon).", "r²SCAN DFPT permittivity and Born charges with their ground state (8 atoms, 50 k-points): 2.0 min on 4 vCPUs (Intel Xeon).", "r²SCAN DFPT permittivity and Born charges with their ground state (8 atoms, 256 k-points, 1,280-point k-mesh for the density and further k-points of its own for the field's response): 47 s on 16 vCPUs (AMD EPYC).", "HSE06 DFPT permittivity and Born charges with their ground state (8 atoms, 200 k-points, further k-points of its own for the field's response): 3.5 min on 32 vCPUs (Intel Xeon).", "Together these used 4.0 vCPU-hours."]}}